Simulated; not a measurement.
{"formula": "KBiCl6", "space_group": "P1", "property": "band gap", "method": {"name": "HSE06, without phonons or spin–orbit coupling, but for the values that name the coupling", "program": "dft", "known_error": "In our tests on 56 compounds of Tl, Pb or Bi, HSE06 without spin–orbit coupling missed the measured gap by 0.5 eV on average, and was usually too wide."}, "notes": ["The change that spin–orbit coupling makes to the gap is from HSE06 made self-consistent with it.", "In our tests on 16 gaps under 4 eV, HSE06 with the coupling was 0.2 eV narrower than measured on average, and it can be 1 eV narrower in an ionic crystal.", "Coordinates of k are in the reciprocal axes of the conventional cell.", "The remaining notes are on the crystal's structure and ground state.", "DFT overbinds the Cl₃⁻ ion. In our test of the free ion, Cl⁻ and Cl₂ bind by 1.07 eV in CCSD(T), but by 1.50 in r²SCAN and 1.29 in HSE06. So a crystal that holds it can seem more stable than it is, by about that difference for each ion. In our tests on three salts of Br₃⁻ and I₃⁻, which are measured from the solid halogens, r²SCAN and HSE06 differed by under 0.1 eV, against 0.6 to 0.7 for those of F₃⁻."], "caution": "The crystal's structure or ground state is in some doubt; see the notes after the results.", "values": {"band_gap_eV": 3.06, "gap_type": "indirect, but nearly direct", "valence_top_at": "zone-boundary point k = (0.5, 0, 0.5)", "conduction_bottom_at": "zone-boundary point k = (0, 0.5, 0)", "least_direct_gap_eV": 3.09, "least_direct_gap_at": "zone-boundary point k = (0.5, 0, 0.5)", "band_gap_with_spin_orbit_eV": 2.81, "gap_type_with_spin_orbit": "indirect", "least_direct_gap_with_spin_orbit_eV": 2.94}, "structure": {"cell": {"a": 4.895, "b": 6.427, "c": 7.728, "alpha": 74.14, "beta": 83.27, "gamma": 83.22}, "sites": [["K", "1a", 0, 0, 0], ["Bi", "1a", 0.5793, 0.3616, 0.4176], ["Cl", "1a", 0.0294, 0.5941, 0.3445], ["Cl", "1a", 0.3724, 0.3471, 0.7614], ["Cl", "1a", 0.4706, 0.0967, 0.2384], ["Cl", "1a", 0.576, 0.6608, 0.009], ["Cl", "1a", 0.8919, 0.0496, 0.5879], ["Cl", "1a", 0.945, 0.5263, 0.8828]], "relaxed_in": "r²SCAN+rVV10", "starting_structure": "a calculated one from the Open Quantum Materials Database"}, "ground_state": {"method": "r²SCAN+rVV10", "program": "dft", "energy_above_hull_meV_per_atom": 89, "band_gap_eV": 2.34, "band_gap_with_spin_orbit_eV": 2.17, "magnetic_order": "none"}, "notes_on_the_results": {"notes": ["The remaining notes are on the crystal's structure and ground state.", "Started from a learned potential's guess instead, DFT relaxes the crystal into another form, with space group P2/m and 29.32 Å³ per atom, which is 40 meV per atom lower, and which the energy above the hull doesn't count."]}, "run_times": {"this_property": ["HSE06 single point with band energies, 2 runs (8 atoms): 14 s (18 k-points, bands at 3 k-points) and 27 s (45 k-points, bands at 10 k-points) on 16 vCPUs (Intel Xeon).", "HSE06+SOC single point with band energies (8 atoms, 18 k-points, bands at 3 k-points): 1.7 min on 16 vCPUs (Intel Xeon).", "Together these used 39 vCPU-minutes."]}}